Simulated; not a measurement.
{"formula": "PtAsS4", "space_group": "C2/m", "property": "lattice thermal conductivity", "of": {"temperature_K": 300}, "method": {"name": "the phonons' Boltzmann equation with three-phonon, four-phonon and isotope scattering but none by electrons, and wave-like tunnelling between branches, on forces from r²SCAN+rVV10", "program": "The DFT code, phono3py 4.13 and FourPhonon 1.3, with our own scripts for the force constants", "known_error": "In our test on six metals, against the lattice's part in published calculations that have the electrons' scattering, three came within 15% and three were about 2 to 4 times too high, and four carbides and nitrides that we checked for their high values were 4 to 9 times too high."}, "notes": ["The crystal is taken as perfectly ordered, and any mixing of its elements on one kind of site, as in a solid solution, would usually lower the conductivity, and greatly if their masses differ widely.", "The conductivity is a mean over directions, for the perfect lattice as it is at 0 K, whether or not that survives to this temperature.", "The force constants were fitted to the forces in 244 randomly displaced supercells, without the long-range forces of Born charges, which need a gap.", "Across weak bonds the value is the least sure: in three layered crystals, other random supercells moved it by 11 to 24%, and the ratio of the best direction to the worst by up to 37%.", "The strongest bonds set the cubic forces' share, which says little of a loosely held atom.", "The carriers' medians are weighted by the heat that each mode carries, and that of the free path needn't be the product of the other two. These medians follow whichever modes still carry the heat, so more scattering can raise them.", "The carriers' speed along a direction is only its part that way, and the figures that name no direction are of the mean.", "Branches are counted from the lowest at each wavevector.", "The phonons' mesh has 2,090 wavevectors, and a listed mode's share of the heat is that of all its equivalent wavevectors together. The modes nearest Γ also stand for the longer waves that the mesh misses, so their shares, and those of the lowest frequencies, depend on the mesh.", "Tunnelling between branches is in the conductivity, and is left out of the shares of the heat and of the medians.", "The grains' walls are taken to scatter every phonon. The values by axis within one grain include tunnelling.", "An element's sites are numbered in the order in which the structure lists them.", "The heat capacity and the diffusivity too are the vibrations' alone.", "The supercells' electrons are smeared by 0.2 eV, which weakens any anomaly that comes from the Fermi surface.", "Wavevectors q are in the reciprocal axes of the conventional cell.", "The values leave out spin–orbit coupling."], "structure": {"cell": {"a": 11.576, "b": 3.465, "c": 6.03, "beta": 99.13}, "sites": [["Pt", "2a", 0, 0, 0], ["As", "2d", 0, 0.5, 0.5], ["S", "4i", 0.1218, 0, 0.358], ["S", "4i", 0.3831, 0, 0.1207]], "relaxed_in": "r²SCAN+rVV10", "starting_structure": "a calculated one from the Alexandria database"}, "values": {"conductivity_W_per_m_K": 7.3, "conductivity_by_axis_W_per_m_K": {"a": 1.5, "b": 8.9, "c": 12}, "principal_conductivities_W_per_m_K": [1.1, 8.9, 12], "isotopically_pure_conductivity_W_per_m_K": 7.3, "conductivity_in_100_nm_grains_W_per_m_K": 5.1, "conductivity_by_axis_within_one_100_nm_grain_W_per_m_K": {"a": 0.8, "b": 6.8, "c": 7.9}, "frequency_below_which_heat_is_carried_in_100_nm_grains_cm-1": {"50%": 71, "90%": 168}, "percent_of_heat_by_the_lowest_three_branches_in_100_nm_grains": 75, "lattice_thermal_diffusivity_mm2_per_s": 3.9, "isochoric_heat_capacity_MJ_per_m3_K": 1.88, "heat_carriers": {"median_free_path_nm": 28, "median_speed_km_per_s": 2.8, "median_lifetime_ps": 9.1, "percent_of_heat_capacity_that_carries_half_the_heat": 2.9}, "heat_carriers_along_the_best_direction": {"median_speed_km_per_s": 2.6, "median_lifetime_ps": 11, "percent_of_heat_capacity_that_carries_half_the_heat": 1.4}, "heat_carriers_along_the_worst_direction": {"median_speed_km_per_s": 1.3, "median_lifetime_ps": 45, "percent_of_heat_capacity_that_carries_half_the_heat": 0.08}, "frequency_below_which_heat_is_carried_cm-1": {"50%": 58, "90%": 139}, "percent_of_heat_by_frequency_cm-1": {"0 to 20": 9, "20 to 40": 23, "40 to 60": 19, "60 to 80": 18, "80 to 100": 12, "100 to 120": 7, "120 to 140": 3, "140 to 160": 2, "160 to 180": 2, "180 to 200": 2, "over 200": 4}, "percent_of_heat_by_branch": {"1": 21, "2": 30, "3": 29, "4": 7, "5": 4, "6": 1, "7 to 18": 8}, "modes_that_carry_the_most_heat": [{"branch": 3, "at": "q = (0, 0, 1/11)", "equivalent_wavevectors": 2, "frequency_cm-1": 24, "speed_km_per_s": 4.8, "lifetime_ps": 92, "percent_of_heat": 1.8}, {"branch": 2, "at": "q = (0, 0, 1/11)", "equivalent_wavevectors": 2, "frequency_cm-1": 16, "speed_km_per_s": 3.1, "lifetime_ps": 160, "percent_of_heat": 1.3}, {"branch": 3, "at": "q = (1/5, 0, −1/11)", "equivalent_wavevectors": 2, "frequency_cm-1": 26, "speed_km_per_s": 4.5, "lifetime_ps": 62, "percent_of_heat": 1.1}, {"branch": 3, "at": "q = (1/5, 0, 0)", "equivalent_wavevectors": 2, "frequency_cm-1": 15, "speed_km_per_s": 2.5, "lifetime_ps": 170, "percent_of_heat": 1.1}, {"branch": 3, "at": "q = (1/5, 0, 1/11)", "equivalent_wavevectors": 2, "frequency_cm-1": 27, "speed_km_per_s": 4.2, "lifetime_ps": 80, "percent_of_heat": 1.1}, {"branch": 2, "at": "q = (1/5, 0, −1/11)", "equivalent_wavevectors": 2, "frequency_cm-1": 16, "speed_km_per_s": 2.9, "lifetime_ps": 140, "percent_of_heat": 1.0}, {"branch": 3, "at": "q = (0, 1/19, 1/11)", "equivalent_wavevectors": 4, "frequency_cm-1": 36, "speed_km_per_s": 4.9, "lifetime_ps": 27, "percent_of_heat": 1.0}, {"branch": 3, "at": "q = (1/5, 1/19, −1/11)", "equivalent_wavevectors": 4, "frequency_cm-1": 36, "speed_km_per_s": 4.8, "lifetime_ps": 28, "percent_of_heat": 1.0}], "heat_capacity_weighted_anharmonic_linewidth_percent_of_frequency": 2.3, "cubic_forces_at_classical_thermal_displacements_percent_of_harmonic": 14, "four_phonon_percent_of_heat_carrying_phonons_scattering": 4, "tunnelling_percent_of_conductivity": 2}, "ground_state": {"method": "r²SCAN+rVV10", "program": "dft", "energy_above_hull_meV_per_atom": 74, "magnetic_order": "none"}, "notes_on_the_results": {"notes": ["The direction of the lowest principal value lies 1° from the normal to b and c.", "In r²SCAN+rVV10 the crystal has no gap, or one of under 0.1 eV. Heat that electrons carry, which is most of a good metal's, is left out, and so is their scattering of phonons. In our test, InAs, InSb and black phosphorus, whose calculated gaps are under 0.1 eV, came within 13% of their measured conductivities. Cu, TiC and θ-TaN came within 15% of the lattice's part in published calculations that have that scattering, but W was 4 times as high. Al was about 2 to 3.5 times as high as published even without it. TiN, HfN, TaC and NbC, which were checked for their high values, were 4 to 9 times as high as published lattice parts.", "The conductivity would be 5% higher without four-phonon scattering, and 7% lower in the relaxation-time approximation.", "Our own correction for the longest sound waves, which phono3py's mesh samples poorly, gives 7% of the conductivity.", "By the fitted force constants, the lowest optical mode at Γ is 125 cm⁻¹, moving the atoms mostly along a, with 44% of its kinetic energy on As, 29% on Pt and 27% on S (20% on S1); and the lowest mode of the waves that double the cell, at the zone-boundary point q = (1, 0, 0), is 20 cm⁻¹, moving the atoms mostly along b, with 49% of its kinetic energy on Pt, 32% on S (17% on S1 and 16% on S2) and 18% on As. Under 40 cm⁻¹ the fit can be off by tens of cm⁻¹, and can hide a weak instability. A mode can be low because its atoms are heavy, so these shares needn't show which atom is held most loosely.", "A separate calculation of its harmonic spectrum, by frozen waves, found no imaginary mode at its own wavevectors."]}, "run_times": {"this_property": ["Drawing of randomly displaced supercells: 2 s on 4 vCPUs (AMD EPYC).", "r²SCAN+rVV10 single point, 248 runs: from 6 s (18 atoms, 48 k-points) to 36 s (30 atoms, 72 k-points) on 16 vCPUs (AMD EPYC), summing to 58 min.", "phono3py and FourPhonon, phonon Boltzmann transport with three-phonon scattering and randomly sampled four-phonon processes, after a fit of force constants to given forces (6 atoms, 2,090 three-phonon q-points): 7.1 min on 16 vCPUs (AMD EPYC).", "Together these used 17 vCPU-hours."]}}